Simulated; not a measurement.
{"film": "hydrogenated amorphous silicon carbide (SiC:H) with 42% H", "gas": "NO", "method": "Plane-wave PAW DFT in VASP 6.6.1, at Γ, in fixed periodic cells with one neutral molecule or atom of the gas. The learned potential PET-MAD-S 1.6, with D3, proposed the sites and paths, and chose the optimiser's steps. It knows no spin, so it was shown N₂ in place of NO. The search can therefore miss places where NO takes an electron from the film or reacts with it. Any structure here was then relaxed on r²SCAN+rVV10's own forces, with a cutoff of 400 eV and VASP's standard PAW datasets for most non-metals. Those settings also gave the vibrations, and leave multiple bonds such as N₂'s about 1% too long. Energies are single points at those structures, with more accurate datasets and a cutoff of 600 eV, in r²SCAN+rVV10, rev-vdW-DF2, PBE0-D3(BJ) and r²SCAN. The last lacks long-range dispersion, and any of them may prefer another site or path than the first's. NO is held in its doublet, and DFT tried it both ways round at each proposed place. Energies have no zero-point or thermal term, unless they say so.", "cells": "The film is modelled by 5 periodic cells, with no surface, which were chosen from 12 for a low energy and a wide gap. Each was built from chosen groups, with no dangling bond, by Wooten, Winer and Weaire's bond switching on our own rough springs, at a chosen 1.95 g/cm³, so its chemistry is assumed, and a deposited film has more defects. The learned potential PET-MAD-S 1.6 then relaxed each, with or without a brief anneal, and kept whichever of 70 or more local disturbances lowered it, and r²SCAN+rVV10 relaxed it to zero stress. This case tried 5 of them, with their atoms relaxed again in VASP.", "check_against_measurements": "This case has no verdict of its own. r²SCAN+rVV10's medians, with zero-point energy, were compared with measurements by marks that were set beforehand. Plain, melt-quenched amorphous SiO₂ passes, against silica glass. For He, Ne, H₂, O₂, Ar and N₂ the barriers to diffusion are off by 0.11 eV (14%) on average, and the permeabilities, at 200 to 1,000 °C, by a factor of 5. With Kr too, the permeabilities' activation energies are off by 0.16 eV (19%). Ar's barriers are too high, and O₂'s and N₂'s too low. SiO₂ of ordinary density that was built by bond switching is too open: its permeabilities are about 30 times too high, and their activation energies just miss their mark of 25%. A looser set of four barriers to diffusion, whose real films may differ from these cells, is off by 44%, and misses its mark of 35%. He's in amorphous ZrSiO₄ is within 1%, and water's is too low by under 10% in SiO₂ and by about a quarter in porous SiCOH, but H₂'s in hydrogenated carbon is six times too high. Against membranes that probably have pores or defects, with no mark, the activation energies of He and H₂ in SiC:H are six to eight times too high, and in the most methylated SiCOH, He's is about 20% too high and CO₂'s a third of the measured one. So a deposited film may pass a gas far more easily than these cells do.", "known_errors": "These are of the barrier to permeation in r²SCAN+rVV10, with percentages of the values' mean size. A case's cells scatter by 0.42 eV (37%) on average, as a standard deviation, so a median of five is itself rough. In cells of 22 films, nearly all of light elements, eight k-points or single points in a second code (our DFT code) each moved it by under 0.01 eV (under 1%) on average. Relaxing at the final settings moved it by 0.02 eV (1%), mostly through one cell that fell by a fifth. In the learned potential, eight copies of the cell with one molecule lowered it by 0.04 eV (3%) on average, and by up to 0.12 eV, in the 20 that converged. A harder search from another seed gave the same value, to 0.03 eV, in 24 of 28 cells, a lower one in two, a higher one in one, and no path in one. ", "film_alone": {"atoms_in_a_cell": {"Si": 40, "C": 44, "H": 60}, "density_g_per_cm3": 1.96, "median_gap_at_Γ_eV": {"r²SCAN+rVV10": 3.07, "rev-vdW-DF2": 2.79, "PBE0-D3(BJ)": 4.47, "r²SCAN": 3.1}}, "definitions": "A cell's path is the lowest that was found on which the gas can go on without end, in any one direction, through the periodic film. A window is a narrow place between two voids, and a top is a maximum of the energy along a path. The barrier to permeation is the highest top's energy minus the free gas's, and is negative where the whole path lies below that. The barrier to diffusion is that top's energy minus the cell's lowest site's, for a gas that has come to equilibrium among the sites. The gas has to stay whole, with no new covalent bond, though it may bind to a metal's ion, and H₂O, NH₃, HF and H₂ to any cation. Nothing here includes pinholes, cracks, grain boundaries, pores wider than a cell or transport after a reaction, any of which can carry far more in a real film. The potential searched the windows, dropping any hop in which the gas reacts, and it alone shows that a path joins up. DFT converged those of its tops that could be the highest, and their rivals, and then relaxed to both sides of the highest. A ring is a loop of the film's bonds at that top. The gas is followed in straight lines from the top to the minima on both sides, and may cross the smallest ring well before or after the top, which counts only if that ring is still whole. A larger ring is also named if one was found around the gas at the top. A top's lowest vibration is taken for the one along the path, and is left out. The gas's vibrations are harmonic, with the film held. One whose force constant is negative or under 0.05 eV/Å² is listed as soft, and is raised to that wherever it's used. The film's strain energy is that of its atoms as they stand, with the gas taken away, minus the relaxed film's. Two of the film's atoms count as bonded up to 0.33 Å beyond their covalent radii's sum, but not a metal to a metal, Si or Ge, nor two cations that only share an edge. A bond is listed as broken or made only if their distance also changes by more than 0.5 Å.", "cells_with_a_value": 5, "doubts": ["Some of these results are doubtful; see the notes after them."], "median_barrier_to_permeation_eV": {"r²SCAN+rVV10": 1.26, "rev-vdW-DF2": 1.24, "PBE0-D3(BJ)": 1.4, "r²SCAN": 1.54}, "methods_with_dispersion_agree_on_that": {"on_the_sign": true, "spread_eV": 0.16, "as_a_percent_of_r²SCAN+rVV10's": 13}, "median_barrier_to_diffusion_eV": {"r²SCAN+rVV10": 1.53, "rev-vdW-DF2": 1.47, "PBE0-D3(BJ)": 1.51, "r²SCAN": 1.51}, "r²SCAN+rVV10's_medians_with_the_gas's_zero-point_energy_eV": {"permeation": 1.31, "diffusion": 1.55}, "rough_permeability": {"about": "By transition-state theory at each cell's highest top alone: (kT/h) × (q_top/q_gas) × exp(−E/kT) × L²/(3V) ÷ RT. E is the barrier to permeation with no zero-point energy, L the path's repeat and V the cell's volume. q_top is the partition function of the gas's vibrations there, less the lowest, and q_gas the free ideal gas's in a unit volume, both from the bottoms of their wells. Every method takes r²SCAN+rVV10's vibrations. For a dilute gas, the flux through a film is this times the difference in pressure, divided by the thickness. It leaves out other paths and tops, tunnelling, the film's own motion and any change in the film on heating. It's therefore uncertain by a power of ten at best, and by many where the barrier is high, the film is cold or the cells differ.", "median_log10_of_mol_per_m_s_Pa": {"25 °C": {"r²SCAN+rVV10": -38.1, "rev-vdW-DF2": -37.6, "PBE0-D3(BJ)": -40.2, "r²SCAN": -42.8}, "200 °C": {"r²SCAN+rVV10": -29.9, "rev-vdW-DF2": -29.6, "PBE0-D3(BJ)": -31.2, "r²SCAN": -32.9}, "400 °C": {"r²SCAN+rVV10": -25.7, "rev-vdW-DF2": -25.5, "PBE0-D3(BJ)": -26.6, "r²SCAN": -27.8}}, "r²SCAN+rVV10's_in_each_cell": {"25 °C": [-38.1, -42.7, -25.5, -39.1, -29.0], "200 °C": [-29.9, -32.7, -21.9, -30.5, -24.1], "400 °C": [-25.7, -27.6, -20.0, -26.1, -21.5]}}, "by_cell": {"cell 1": {"search": "The potential tried 72 windows and relaxed 49 hops among 29 sites, in 42,462 force calls. The path repeats after 10.9 Å. DFT was run at 1 of its 3 tops, and at 2 of rival paths. It found a dip beside the highest, and so searched on beyond that.", "highest_top": {"energy_above_the_free_gas_eV": {"r²SCAN+rVV10": 1.26, "rev-vdW-DF2": 1.24, "PBE0-D3(BJ)": 1.44, "r²SCAN": 1.54}, "r²SCAN+rVV10": {"it_is": "a converged saddle", "zero-point_energy_above_the_free_gas's_eV": 0.05, "gas's_wavenumbers_per_cm": [170, 230, 310, 440, 1650], "gas's_bonds_Å": [1.202], "nearest_contacts_Å": "O···H 1.89, O···H 2.02, O···H 2.06, N···C 2.17, O···H 2.24, N···Si 2.44", "gas's_Bader_charge": -0.37, "gas's_share_of_its_free_spin": 0.94, "from_its_centre_to_the_untouched_film's_nearest_atom_Å": 1.74, "film's_largest_move_Å": "H 0.48", "film's_strain_energy_eV": 0.46, "film's_bonds_changed": "none", "gas's_atoms_from_its_centre_Å": "N 0.39 -0.49 0.15; O -0.34 0.43 -0.13", "film's_atoms_within_4_Å_of_that_centre": "H 0.62 -0.05 -1.84; H 1.09 1.61 -0.49; H -0.53 1.35 1.70; C -0.16 -1.36 2.07; H -2.49 0.00 0.35; Si -1.28 -2.15 0.79; Si 0.03 0.40 2.67; C 0.15 -0.41 -2.74; H -1.92 1.25 -1.83; C 2.09 2.04 -0.52; C -2.74 -1.06 0.40; H -0.25 2.26 -2.02; H 2.59 1.59 0.35; C -0.65 -3.03 -0.73; Si -0.67 -2.08 -2.47; H 2.80 -0.16 -1.80; Si -1.58 0.32 -2.93; H 2.41 0.57 2.37; C 1.76 0.80 3.22; H 0.41 2.98 2.26; Si 2.86 1.29 -2.13; C -2.41 -1.34 -2.66; H -3.48 -1.18 1.20; H -2.86 1.52 2.15; Si 1.11 -2.52 2.78"}}, "barrier_to_diffusion_eV": {"r²SCAN+rVV10": 1.53, "rev-vdW-DF2": 1.47, "PBE0-D3(BJ)": 1.54, "r²SCAN": 1.51}, "the_step_across_that_top_in_r²SCAN+rVV10": {"gas's_move_Å": 3.6, "film's_largest_move_Å": 0.9, "smallest_ring_found_that_the_gas_passes_through": "Si₉C₉", "top_above_the_minima_on_its_two_sides,_at_the_relaxations'_settings_eV": [0.23, 1.41]}}, "cell 2": {"search": "The potential tried 72 windows and relaxed 23 hops among 38 sites, in 27,957 force calls. The path repeats after 10.9 Å. DFT was run at 1 of its 5 tops, and at 0 of rival paths. It found a dip beside the highest, and so searched on beyond that.", "highest_top": {"energy_above_the_free_gas_eV": {"r²SCAN+rVV10": 1.55, "rev-vdW-DF2": 1.57, "PBE0-D3(BJ)": 1.63, "r²SCAN": 1.82}, "r²SCAN+rVV10": {"it_is": "a converged saddle", "zero-point_energy_above_the_free_gas's_eV": 0.05, "gas's_wavenumbers_per_cm": [120, 220, 300, 310, 1830], "gas's_bonds_Å": [1.173], "nearest_contacts_Å": "O···H 1.98, O···H 2.07, N···H 2.19, N···H 2.23, N···H 2.36, N···Si 2.41", "gas's_Bader_charge": -0.2, "gas's_share_of_its_free_spin": 0.91, "from_its_centre_to_the_untouched_film's_nearest_atom_Å": 1.54, "film's_largest_move_Å": "H 0.62", "film's_strain_energy_eV": 0.65, "film's_bonds_changed": "none", "gas's_atoms_from_its_centre_Å": "N 0.20 -0.59 0.08; O -0.17 0.51 -0.07", "film's_atoms_within_4_Å_of_that_centre": "H 1.51 0.87 -1.22; H 0.27 1.61 1.51; H -0.11 -0.26 -2.37; H -0.50 -0.85 2.18; Si -2.00 -1.55 0.24; H -1.80 -0.10 -1.82; H 2.12 -0.52 1.46; H -0.04 -2.52 -0.93; C -2.53 -0.23 -1.01; C -1.54 -1.15 2.03; Si 2.53 1.35 -0.29; H 1.95 1.11 2.00; C 2.63 0.45 1.43; C -1.08 -2.84 -0.78; Si -0.83 2.51 1.88; C 0.45 -0.32 -3.30; H 1.50 -0.13 -3.03; Si -3.04 1.46 -0.25; C -2.00 3.01 0.47; Si -2.62 0.32 2.52; H 1.61 3.16 1.14; H 1.09 -2.22 2.90; C 2.27 3.10 0.28; H 3.07 -1.81 1.53; H -1.68 2.83 -2.23"}}, "barrier_to_diffusion_eV": {"r²SCAN+rVV10": 1.58, "rev-vdW-DF2": 1.54, "PBE0-D3(BJ)": 1.51, "r²SCAN": 1.57}, "the_step_across_that_top_in_r²SCAN+rVV10": {"gas's_move_Å": 3.0, "film's_largest_move_Å": 0.7, "smallest_ring_found_that_the_gas_passes_through": "Si₁₂C₁₂", "top_above_the_minima_on_its_two_sides,_at_the_relaxations'_settings_eV": [0.03, 1.59]}}, "cell 3": {"search": "The potential tried 71 windows and relaxed 12 hops among 30 sites, in 18,760 force calls. The path repeats after 11.3 Å. DFT was run at 1 of its 2 tops, and at 1 of rival paths.", "highest_top": {"energy_above_the_free_gas_eV": {"r²SCAN+rVV10": 0.53, "rev-vdW-DF2": 0.58, "PBE0-D3(BJ)": 0.74, "r²SCAN": 0.77}, "r²SCAN+rVV10": {"it_is": "the highest of a few structures that were relaxed across the path, as no saddle converged near the proposed one", "zero-point_energy_above_the_free_gas's_eV": 0.05, "gas's_wavenumbers_per_cm": [160, 190, 230, 470, 1680], "gas's_bonds_Å": [1.202], "gas's_Bader_charge": -0.34, "gas's_share_of_its_free_spin": 0.99, "from_its_centre_to_the_untouched_film's_nearest_atom_Å": 1.58, "film's_largest_move_Å": "H 1.29", "film's_strain_energy_eV": 0.39, "film's_bonds_changed": "none", "gas's_atoms_from_its_centre_Å": "N 0.34 -0.27 0.47; O -0.29 0.24 -0.41", "film's_atoms_within_4_Å_of_that_centre": "H 0.60 -1.61 0.11; H -2.01 -0.76 0.56; H 0.53 2.25 0.43; H 1.98 1.38 -0.03; C 1.48 2.35 -0.07; H -2.30 1.07 -1.17; H -1.57 1.74 1.81; H -0.44 -1.00 -2.79; H 0.81 1.75 2.33; H 1.27 2.54 -1.13; C -2.37 -1.77 0.77; Si 1.10 -3.04 -0.22; H 1.69 -1.86 -2.11; H -1.87 -2.12 1.68; C -2.33 0.98 -2.26; H -1.60 1.68 -2.68; Si -1.90 -0.71 -2.95; H 0.99 -2.79 2.18; H 2.88 0.66 2.24; Si -2.13 -2.99 -0.59; H -0.99 3.64 -0.23; C 2.33 -2.60 -1.58; H 2.86 0.24 -2.59; C 0.61 2.69 2.85; Si -1.16 3.12 2.19"}}, "barrier_to_diffusion_eV": {"r²SCAN+rVV10": 0.85, "rev-vdW-DF2": 0.87, "PBE0-D3(BJ)": 0.96, "r²SCAN": 0.84}}, "cell 4": {"search": "The potential tried 72 windows and relaxed 25 hops among 24 sites, in 26,790 force calls. The path repeats after 11.3 Å. DFT was run at 1 of its 2 tops, and at 2 of rival paths.", "highest_top": {"energy_above_the_free_gas_eV": {"r²SCAN+rVV10": 1.33, "rev-vdW-DF2": 1.38, "PBE0-D3(BJ)": 1.4, "r²SCAN": 1.59}, "r²SCAN+rVV10": {"zero-point_energy_above_the_free_gas's_eV": 0.05, "gas's_wavenumbers_per_cm": [170, 180, 290, 390, 1800], "gas's_bonds_Å": [1.182], "nearest_contacts_Å": "N···H 1.84, N···H 1.97, N···H 2.07, O···H 2.10, O···H 2.37, N···C 2.57", "gas's_Bader_charge": -0.21, "gas's_share_of_its_free_spin": 0.94, "from_its_centre_to_the_untouched_film's_nearest_atom_Å": 1.84, "film's_largest_move_Å": "H 0.90", "film's_strain_energy_eV": 0.58, "film's_bonds_changed": "none", "gas's_atoms_from_its_centre_Å": "N 0.48 0.14 0.38; O -0.42 -0.12 -0.33"}}, "barrier_to_diffusion_eV": {"r²SCAN+rVV10": 1.7, "rev-vdW-DF2": 1.76, "PBE0-D3(BJ)": 1.71, "r²SCAN": 1.72}, "the_step_across_that_top_in_r²SCAN+rVV10": {"smallest_ring_found_that_the_gas_passes_through": "Si₁₂C₁₂"}}, "cell 5": {"search": "The potential tried 71 windows and relaxed 23 hops among 41 sites, in 23,994 force calls. The path repeats after 11.1 Å. DFT was run at 1 of its 6 tops, and at 1 of rival paths.", "highest_top": {"energy_above_the_free_gas_eV": {"r²SCAN+rVV10": 0.74, "rev-vdW-DF2": 0.82, "PBE0-D3(BJ)": 0.82, "r²SCAN": 1.0}, "r²SCAN+rVV10": {"it_is": "a converged saddle", "zero-point_energy_above_the_free_gas's_eV": 0.05, "gas's_wavenumbers_per_cm": [160, 200, 240, 260, 1880], "gas's_bonds_Å": [1.173], "nearest_contacts_Å": "N···H 1.92, N···H 2.10, O···H 2.21, N···H 2.32, O···H 2.36, N···H 2.47", "gas's_Bader_charge": -0.13, "gas's_share_of_its_free_spin": 0.95, "from_its_centre_to_the_untouched_film's_nearest_atom_Å": 1.61, "film's_largest_move_Å": "H 0.59", "film's_strain_energy_eV": 0.35, "film's_bonds_changed": "none", "gas's_atoms_from_its_centre_Å": "N 0.05 -0.61 -0.11; O -0.04 0.54 0.10", "film's_atoms_within_4_Å_of_that_centre": "H -1.70 -0.78 0.66; H 0.86 -1.21 1.73; H 0.55 0.26 -2.20; H 2.51 -0.54 -0.31; H 1.40 1.45 1.73; C -2.48 -1.08 -0.03; H -0.27 2.69 0.51; C 2.70 0.52 -0.50; H -0.78 1.83 2.09; Si 1.87 0.89 -2.11; H -1.43 -0.44 -2.57; C 1.14 -1.14 2.79; Si 2.73 1.34 1.12; H 2.05 -2.52 -0.59; Si -2.30 -1.44 -1.91; H -3.11 1.47 -0.85; H -1.68 -1.78 2.63; C -0.37 1.89 3.10; C 0.16 3.67 0.30; H 0.60 2.90 -2.20; C 1.67 2.74 -1.98; Si 0.36 0.29 3.76; Si -3.79 0.17 -0.56; H 0.65 -2.01 3.24; H -0.58 0.76 -3.76"}}, "barrier_to_diffusion_eV": {"r²SCAN+rVV10": 0.98, "rev-vdW-DF2": 1.02, "PBE0-D3(BJ)": 0.92, "r²SCAN": 0.98}, "the_step_across_that_top_in_r²SCAN+rVV10": {"gas's_move_Å": 4.1, "film's_largest_move_Å": 0.2, "smallest_ring_found_that_the_gas_passes_through": "our search found none, but can miss a large one", "top_above_the_minima_on_its_two_sides,_at_the_relaxations'_settings_eV": [0.38, 0.61]}}}, "notes_on_the_results": {"doubts": ["The gas broke up or bonded to the film in r²SCAN+rVV10's runs at 1 of 23 sites and tops. Those runs are left out. Many starts force it into tight places, so that share isn't a likelihood. Such a reaction could hold it more tightly, or carry it through in another form. A path also has to go round any hop in which it reacts, which can make the barrier far higher.", "At cell 1's highest top, the gas has taken 0.4 of an electron, so it's partly an ion, which semilocal functionals tend to favour.", "In r²SCAN+rVV10 the gas stops in a dip beside cell 1's highest top, and the top beyond that dip wasn't found, so the value is only a lower bound for that path.", "The search in cell 1 stopped at its limit, so a lower path is more likely to have been missed there.", "The relaxations from the two sides of cell 3's highest top ended in about the same place, so DFT hasn't shown what it joins.", "At cell 3's highest top, the gas has taken 0.3 of an electron, so it's partly an ion, which semilocal functionals tend to favour."]}, "run_times": ["r²SCAN+rVV10 relaxation and vibrations of the free gas, in VASP (2 atoms): 623 s on 16 vCPUs (Intel Xeon).", "single points in r²SCAN+rVV10, then rev-vdW-DF2, then r²SCAN, then PBE0-D3(BJ), in VASP, 16 runs (2 to 146 atoms): 379 to 5,326 s each on 16 vCPUs (AMD EPYC, Intel Xeon).", "r²SCAN+rVV10 relaxation of the film alone, in VASP, 8 runs (144 atoms): 176 to 367 s each on 16 vCPUs (AMD EPYC, Intel Xeon).", "the search for sites and paths with the learned potential PET-MAD-S 1.6, 5 runs (146 atoms): 5,082 to 11,463 s each on 16 vCPUs (AMD EPYC).", "r²SCAN+rVV10 relaxation of the gas at a site, in VASP, 24 runs (146 atoms): 274 to 2,696 s each on 16 vCPUs (AMD EPYC, Intel Xeon).", "r²SCAN+rVV10 search for the saddle at a top, in VASP, 24 runs (146 atoms): 892 to 7,764 s each on 16 vCPUs (AMD EPYC, Intel Xeon).", "r²SCAN+rVV10 relaxations from both sides of the highest top, in VASP, 6 runs (146 atoms): 1,885 to 5,775 s each on 16 vCPUs (AMD EPYC, Intel Xeon).", "single points in r²SCAN+rVV10, in VASP, 10 runs (144 atoms): 163 to 270 s each on 16 vCPUs (AMD EPYC, Intel Xeon).", "r²SCAN+rVV10 vibrations of the gas in the held film, in VASP, 10 runs (146 atoms): 959 to 3,349 s each on 16 vCPUs (AMD EPYC, Intel Xeon)."]}